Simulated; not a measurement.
{"formula": "V3Ga", "space_group": "Pm-3n", "property": "surface energy and work function", "of": {"face": "(1 1 0)", "termination": "half a plane of Ga, with 2 V at 0.88 Å beneath it as cut"}, "method": {"name": "r²SCAN on a slab", "program": "dft", "known_error": "In our r²SCAN tests on four faces of Fe and Ni, work functions were 0.25 to 1.0 eV too low, and Fe's mean surface energy matched measurement; other magnets' are untested."}, "notes": ["Those differ slightly, which adds to the error of any difference between the runs, and can by itself fail a check.", "The slab was started in the crystal's magnetic order, and no other was tried at the face.", "The surface stress is rough: in our test on one face of a metal, it went from 0.8 to 1.9 N/m with the mesh and the thickness.", "The moments are sizes, for each element's outermost atoms, however deep those lie. Each is within a sphere whose radius is about 0.4 of its atom's shortest bond, so a change in that bond at the face changes the value by that alone.", "The cut leaves half of one plane on each side, and a face that ends in a whole plane can have very different values.", "The cut breaks 36.7 V–Ga (2.67 to 2.72 Å) and 30.6 V–V (2.41 to 3.05 Å) bonds per nm², for the two new faces together.", "The slab is bare and stoichiometric. A learned potential (PET-OMat) chose its cut and starting positions, from which r²SCAN relaxed it. A reconstruction may have been missed, and no other thickness was tried.", "The remaining notes are on the crystal's structure and ground state.", "A real form can lie above another if it is made at high pressure or temperature. DFT can also misrank two forms, as r²SCAN puts rutile above anatase, and hcp Co above bcc.", "r²SCAN can give a metal moments that are too large, or that the real one lacks, and can choose the wrong order."], "caution": "The crystal's structure or ground state is in some doubt; see the notes after the results.", "values": {"surface_energy_J_per_m2": 2.46, "work_function_eV": 4.43, "tensile_surface_stress_averaged_over_directions_N_per_m": 2.2, "outer_atoms_move_out_from_slab_middle_A": {"Ga": -0.15}, "moment_within_spheres_of_topmost_atoms_μB": {"V": {"least": 1.7, "greatest": 2.06}}, "their_moment_within_spheres_in_the_crystal_μB": {"V": 1.19}}, "structure": {"cell": {"a": 4.815}, "sites": [["V", "6c", 0.25, 0, 0.5], ["Ga", "2a", 0, 0, 0]], "relaxed_in": "r²SCAN", "starting_structure": "a calculated one from the Materials Project", "slab": {"atoms": 24, "thickness_A": 10.3, "surface_cell": {"a": 4.82, "b": 6.78, "gamma": 89.4}}}, "ground_state": {"method": "r²SCAN", "program": "dft", "energy_above_hull_meV_per_atom": 29, "magnetic_order": "antiferromagnetic"}, "notes_on_the_results": {"notes": ["Another cut of this face gives 2.47 J/m², as the mean of its two sides.", "Another cut of this face gives 2.46 J/m², as the mean of its two sides.", "The remaining notes are on the crystal's structure and ground state.", "The crystal lies 29 meV per atom above another structure of this formula, one from our own calculations in space group Fm-3m.", "In its magnetic order, a distortion strains the crystal by up to 0.8% and shifts atoms by up to 0.05 Å, which is averaged out in the structure that is given."]}, "run_times": {"this_property": ["The learned potential PET-OMat, first guess at the structure, which DFT may not use (8 atoms): 8 s on 4 vCPUs (Intel Xeon).", "The learned potential PET-OMat, screening and relaxations of candidate slabs, 3 runs (at most 96 atoms): from 49 s (1 face) to 2.5 min (8 faces) on 16 vCPUs, summing to 5.1 min.", "r²SCAN relaxation in a fixed cell, 4 runs (spin-polarised, cell with vacuum): from 2.1 min (24 atoms, 48 k-points, 6 steps) to 16 min (64 atoms, 24 k-points, 9 steps) on 16 vCPUs (AMD EPYC), summing to 34 min.", "r²SCAN single point, 12 runs (spin-polarised): from 66 s (8 atoms, 2,016 k-points) to 7.5 min (48 atoms, 48 k-points, cell with vacuum) on 16 vCPUs (AMD EPYC), summing to 45 min.", "r²SCAN single point (64 atoms, 40 k-points, spin-polarised, cell with vacuum): 5.7 min on 32 vCPUs (AMD EPYC).", "r²SCAN relaxation in a fixed cell, 3 runs (spin-polarised, cell with vacuum): from 32 min (24 atoms, 48 k-points, 9 steps) to 4.1 h (64 atoms, 24 k-points, 7 steps) on 16 vCPUs (AMD EPYC), summing to 7.6 h.", "Together these used 147 vCPU-hours.", "These runs were for 7 cuts of its faces together."]}}